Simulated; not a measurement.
{"property": "migration barrier of a dopant or an impurity", "host": "NiSi", "host_structure": "orthorhombic", "guest": "P", "defect": "P on a site of Si, paired with a vacancy of Si", "definition": "The highest point of the lowest path that was found on which the guest can travel without end in at least one direction, counted from the defect's lowest form (a form is a relaxed local minimum). As for diffusion in equilibrium, the path needn't pass through that form, though a guest that starts there has to get out of it first. Only paths on which the vacancy stays within 4.7 Å of the guest's site count, so the path has any way that the vacancy needs round the guest as well as their exchange. At most one host atom may be on a site of another element, and it has to stay near the guest. It leaves out the energy to form the vacancy.", "method": "Plane-wave PAW DFT in our DFT code, on the host's r²SCAN lattice, with the supercell fixed and all atoms free. Forms were relaxed from many starts and joined by climbing-image elastic bands, in r²SCAN at 420 eV, in 96 sites with 2×2×2 k-points. In all it took 38 relaxations and 63 bands in r²SCAN. r²SCAN's barrier is from single points on the deciding structures, at 520 eV with 4×4×4 k-points. It has no spin polarisation. There is no zero-point, thermal, spin–orbit or added dispersion term.", "known_errors": "r²SCAN missed 10 measured activation energies of solutes in Cu and Al by 0.23 eV on average (at worst 0.56 too low). No other host was checked. The search can miss a lower form or path. A second one, with other random starts and twice the effort, moved 3 of 97 barriers by over 0.1 eV. VASP, on the same structures, came within 0.02 eV of 18 r²SCAN barriers of closed-shell defects in hosts with a gap, on average, and 0.11 at worst.", "migration_barrier_eV": {"r2SCAN": 1.5}, "r2SCAN_barrier_is_for_travel": "at least along [0 1 0], by a path that became the lowest only with the final single points", "highest_hop_in_which_the_guest_moves": {"top_over_the_lowest_form_eV": {"r2SCAN": 1.24}, "top_over_its_own_lower_end_in_r2SCAN_as_relaxed_eV": 1.26}, "directions": {"about": "These are r²SCAN's as relaxed, and those by extent count from form A. Directions and planes are in the conventional cell, and stand for their equivalents, which together may span more dimensions than one path does. All but the lowest had a lighter search, and so are upper bounds.", "r2SCAN_barriers_by_extent_of_travel_eV": {"along [0 1 0]": 1.49, "in all three dimensions": 1.69}}, "path": {"about": "Structures and energies here are r²SCAN's as relaxed, before the final single points, and energies count from form A. A letter stands for all of a form's copies by symmetry, and a hop may be taken either way. Up to five of the lowest forms are listed, with those on the path. Other atoms than those named may lie well off their sites.", "forms": {"A": {"r2SCAN_energy_eV": 0.0, "is": "P on a site of Si, with a site of Si empty 2.6 Å from its own. Nearest to the guest are 6 Ni at 2.22 to 2.42 Å and 1 Si at 2.59 Å."}, "B": {"r2SCAN_energy_eV": 0.06, "is": "P on a site of Si, with a site of Si empty 3.1 Å from its own. Nearest to the guest are 6 Ni at 2.20 to 2.34 Å and 2 Si at 2.71 Å."}, "C": {"r2SCAN_energy_eV": 0.07, "is": "P on a site of Si, with a site of Si empty 3.3 Å from its own. Nearest to the guest are 6 Ni at 2.18 to 2.41 Å and 2 Si at 2.65 to 2.69 Å."}, "D": {"r2SCAN_energy_eV": 0.08, "is": "P on a site of Si, with a site of Si empty 3.3 Å from its own. Nearest to the guest are 6 Ni at 2.21 to 2.36 Å and 2 Si at 2.69 to 2.74 Å."}, "E": {"r2SCAN_energy_eV": 0.09, "is": "P on a site of Si, with a site of Si empty 3.4 Å from its own. Nearest to the guest are 6 Ni at 2.21 to 2.41 Å and 2 Si at 2.58 to 2.71 Å."}, "F": {"r2SCAN_energy_eV": 0.12, "is": "P on a site of Si, with a site of Si empty 3.1 Å from its own. Nearest to the guest are 6 Ni at 2.23 to 2.40 Å and 2 Si at 2.65 to 2.66 Å."}, "G": {"r2SCAN_energy_eV": 0.13, "is": "P on a site of Si, with a site of Si empty 4.6 Å from its own. Nearest to the guest are 6 Ni at 2.19 to 2.37 Å and 2 Si at 2.67 to 2.68 Å."}, "H": {"r2SCAN_energy_eV": 1.3, "is": "P on a site of Si, with a site of Si empty 4.6 Å from its own. Nearest to the guest are 6 Ni at 2.17 to 2.46 Å and 1 Si at 2.63 Å."}}, "hops": [{"hop": 1, "between": ["A", "G"], "largest_moves": "Si by 3.2 Å", "r2SCAN_energies_along_it_eV": [0.0, 0.26, 0.73, 1.0, 1.3, 1.49, 1.13, 0.54, 0.13], "is_the_highest": true}, {"hop": 2, "between": ["H", "G"], "largest_moves": "Si by 1.7 Å", "r2SCAN_energies_along_it_eV": [1.3, 1.45, 1.28, 0.73, 0.27, 0.13]}, {"hop": 3, "between": ["F", "H"], "largest_moves": "Si by 1.8 Å", "r2SCAN_energies_along_it_eV": [0.12, 0.43, 1.14, 1.46, 1.37, 1.3]}, {"hop": 4, "between": ["A", "A"], "largest_moves": "P by 2.5 Å", "r2SCAN_energies_along_it_eV": [0.0, 0.35, 0.9, 1.2, 1.26, 0.9, 0.2, 0.0]}], "a_sequence_of_hops_that_repeats": [1, 2, 3, 3, 2, 1, 4], "at_the_highest_saddle": "Nearest to the guest are 6 Ni at 2.21 to 2.41 Å and 1 Si at 2.60 Å."}, "r2SCAN_as_relaxed_by_sites_in_the_supercell_eV": {"96": 1.49}, "structures": {"about": "The cells are the host's r²SCAN ones. The atoms are those within 4.5 Å of the guest, in Å from it, as r²SCAN relaxed them. The saddle needn't lie beside the lowest form.", "space_group": "Pnma (62)", "conventional_cell_ang": [[5.101, 0.0, 0.0], [0.0, 3.352, 0.0], [0.0, 0.0, 5.566]], "supercell_ang": [[0.0, 0.0, -11.131], [0.0, -10.057, -5.566], [-10.202, 0.0, -5.566]], "lowest_form": ["P 0.00 0.00 0.00", "Ni -0.85 1.57 1.33", "Ni 1.71 -0.03 -1.43", "Ni -0.76 -0.05 -2.12", "Ni -0.87 -1.67 1.32", "Ni 1.63 1.63 0.66", "Ni 1.63 -1.66 0.65", "Si -1.78 -1.67 -0.88", "Si -2.49 -0.01 1.91", "Si 2.62 -0.02 1.94", "Si 0.76 1.65 -2.70", "Si -0.03 3.28 0.05", "Si 0.78 -1.72 -2.73", "Si 0.05 -3.38 0.06", "Si 0.77 1.63 2.87", "Si 0.78 -1.71 2.86", "Ni -0.82 -0.05 3.46", "Ni -3.38 -0.09 -1.46", "Si 3.33 1.65 -0.84", "Si 3.33 -1.70 -0.86", "Ni -3.44 1.63 0.66", "Ni -3.44 -1.69 0.66", "Ni 1.72 3.31 -1.44", "Ni -0.77 3.33 -2.14", "Ni -0.82 -3.36 -2.12", "Ni 1.74 -3.38 -1.45", "Si -2.47 -0.03 -3.59", "Si 2.60 -0.03 -3.64", "Si -2.43 3.27 1.85", "Ni 1.73 -0.04 4.13"], "highest_saddle": ["P 0.00 0.00 0.00", "Ni 1.67 0.00 -1.44", "Ni -0.84 1.52 1.36", "Ni -0.80 -0.01 -2.12", "Ni -0.92 -1.62 1.31", "Ni 1.58 -1.65 0.65", "Ni 1.65 1.61 0.67", "Si -1.82 -1.63 -0.88", "Si -2.56 0.05 1.96", "Si 2.58 -0.03 1.96", "Si 0.71 1.71 -2.70", "Si 0.72 -1.69 -2.72", "Si -1.94 2.69 -0.15", "Si -0.02 -3.36 0.07", "Si 0.22 3.35 0.25", "Si 0.74 -1.68 2.87", "Si 0.76 1.68 2.91", "Ni -0.86 0.01 3.46", "Ni -3.45 -0.08 -1.47", "Si 3.28 -1.67 -0.86", "Si 3.31 1.68 -0.86", "Ni -3.48 -1.62 0.66", "Ni -3.61 1.58 0.65", "Ni 1.67 -3.36 -1.44", "Ni 1.71 3.35 -1.44", "Ni -0.88 -3.35 -2.12", "Ni -0.89 3.39 -2.09", "Si -2.52 0.00 -3.59", "Si 2.55 0.01 -3.64", "Ni 1.69 -0.02 4.15"]}, "warnings_in_any_run_including_those_set_aside": {"cutoff_below_recommended": "The cutoff of 420 eV is below the recommended 500 eV.", "neb_end_point": "The last end point is at least 1.026 eV higher than another geometry on the same side of the energy maximum, so the barrier from this end point is underestimated."}, "run_times": ["a stretch of the search, which is many r²SCAN relaxations and elastic bands, in our DFT code, 5 runs (95 atoms): 1,411 to 6,161 s each on 16 vCPUs (AMD EPYC).", "r²SCAN single point, at the higher cutoff and on the finer mesh, in our DFT code, 8 runs (95 atoms): 175 to 249 s each on 16 vCPUs (AMD EPYC)."]}